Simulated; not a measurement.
{"formula": "SrNi", "space_group": "Cmcm", "property": "relaxed structure and formation energy", "method": {"name": "r²SCAN", "program": "dft", "known_error": "On alloys and other crystals with few anions or none in our tests, it missed measured formation enthalpies by 0.05 eV per atom and volumes by 1.5% on average. Its competing phases and elements may have used any of our builds. Put on one zero, their energies agreed within 0.13 meV per atom in nine of ten, but about one magnetic run in fifty ended in another state."}, "notes": ["A learned potential took the relaxation's first steps, and DFT finished it. No distortion of lower symmetry was looked for, except any that an order of spins or orbitals brings, so the crystal may be unstable against one.", "The hull is built from a list of measured and predicted phases of these elements, in the same method. Most of those were relaxed by a learned potential and then loosely by DFT, which in a few left the potential's cell as it was.", "In our tests the cohesive energies of 22 transition metals missed by 0.4 eV per atom on average, and a compound carries its elements' errors in proportion.", "The states at the Fermi level are averaged over about 0.1 eV."], "values": {"formation_energy_eV_per_atom": 0.04, "energy_above_hull_meV_per_atom": 80, "cohesive_energy_eV_per_atom": 3.18, "band_gap_eV": 0.0, "states_at_fermi_level_per_eV_per_atom": 0.55, "unenhanced_sommerfeld_coefficient_mJ_per_K2_per_mol_of_atoms": 1.31, "density_g_per_cm3": 4.71, "volume_Å3_per_atom": 25.81, "magnetic_order": "none", "dimensions_of_bonding": 3, "is_polar": false, "nearest_neighbours_Å": {"Ni–Ni": 2.26, "Sr–Ni": 3.0}, "neighbours": {"Sr": "7 Ni (2 at 3.00, 4 at 3.27 and 1 at 3.50 Å) and 6 Sr (2 at 3.74 and 4 at 3.89 Å)", "Ni": "2 Ni at 2.26 Å (135° apart) and 7 Sr (2 at 3.00, 4 at 3.27 and 1 at 3.50 Å)"}, "lowest_mixture_of_other_formulas": [{"formula": "Sr2Ni3", "space_group": "P-3m1", "share_of_atoms": 0.833, "formation_energy_eV_per_atom": -0.048, "structure_is_from": "OQMD"}, {"formula": "Sr", "share_of_atoms": 0.167}], "energy_above_that_mixture_meV_per_atom": 80}, "structure": {"cell": {"a": 4.499, "b": 10.966, "c": 4.184}, "sites": [["Sr", "4c", 0, 0.1412, 0.25], ["Ni", "4c", 0, 0.4605, 0.25]], "relaxed_in": "r²SCAN", "before_relaxation": {"source": "a calculated one, made by putting other elements into a structure from the Materials Project or the Crystallography Open Database and relaxing it with the learned potential PET-OMat", "space_group": "Cmcm", "cell": {"a": 4.423, "b": 11.118, "c": 4.22}, "sites": [["Sr", "4c", 0, 0.1407, 0.25], ["Ni", "4c", 0, 0.4573, 0.25]]}}, "notes_on_the_results": {"notes": ["The formation energy is relative to fcc Sr (ferromagnetic in r²SCAN, unlike the real metal; the moments lower that metal by about 8 meV per Sr atom) and ferromagnetic fcc Ni.", "Another structure of this formula, one from OQMD in space group P6_3/mmc, lies 77 meV per atom below the crystal. That structure has a formation energy of −0.037 eV per atom and 28.6 Å³ per atom, and is listed with 8 atoms in its primitive cell. On its own mesh of k-points, that structure's gap is zero in r²SCAN.", "The relaxed crystal is itself among the listed phases, one built by analogy with a form of SrPd.", "No lower state came from starting with parallel or opposed spins."]}, "run_times": {"relaxation_and_ground_state": ["r²SCAN single point (4 atoms, 90 k-points, spin-polarised): 6 s on 4 vCPUs (AMD EPYC 9R45).", "r²SCAN relaxation (4 atoms, 420 k-points, 5 steps): 3 s on one H100 GPU.", "r²SCAN relaxation (4 atoms, 2,048 k-points, 5 steps): 67 s on 16 vCPUs (Intel Xeon).", "r²SCAN single point, 8 runs (light settings): from 6 s (4 atoms, 448 k-points) to 23 s (8 atoms, 224 k-points, spin-polarised) on 4 vCPUs (AMD EPYC), summing to 2.0 min.", "r²SCAN single point, 2 runs (8 atoms, 240 k-points, spin-polarised, light settings): 7 to 15 s each on 16 vCPUs (AMD EPYC).", "r²SCAN single point with band energies (4 atoms, 448 k-points, bands at 351 k-points): 12 s on 4 vCPUs (AMD EPYC 9R45).", "Together these used 33 vCPU-minutes and 3 s of an H100."]}}